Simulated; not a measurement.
{"formula": "RbZnBrCl2", "space_group": "P2_1/m", "property": "relaxed structure and formation energy", "method": {"name": "r²SCAN+rVV10", "program": "dft"}, "notes": ["The hull is built from a list of measured and predicted phases of these elements, in the same method. Most of those were relaxed by a learned potential and then loosely by DFT, which in a few left the potential's cell as it was.", "A label such as Cl1 counts that element's sites, in the structure's order.", "The formation energy is relative to bcc Rb, hcp Zn, solid Br₂ and Cl₂ molecules.", "Our list of phases has no other structure of this formula, so none was compared.", "The gap of a halide in r²SCAN+rVV10 is typically 25 to 35% too narrow, by our tests."], "structure": {"cell": {"a": 7.391, "b": 5.726, "c": 7.441, "beta": 104.02}, "sites": [["Rb", "2e", 0.1826, 0.25, 0.299], ["Zn", "2e", 0.4247, 0.25, 0.8419], ["Br", "2e", 0.0967, 0.25, 0.7652], ["Cl", "2e", 0.5724, 0.25, 0.142], ["Cl", "2e", 0.5928, 0.25, 0.6365]], "relaxed_in": "r²SCAN+rVV10", "before_relaxation": {"source": "a calculated one from the Alexandria database", "space_group": "P2_1/m", "cell": {"a": 7.584, "b": 5.872, "c": 8.32, "beta": 106.87}, "sites": [["Rb", "2e", 0.1983, 0.25, 0.3233], ["Zn", "2e", 0.4187, 0.25, 0.8473], ["Br", "2e", 0.0928, 0.25, 0.7317], ["Cl", "2e", 0.5526, 0.25, 0.1265], ["Cl", "2e", 0.5834, 0.25, 0.6639]]}}, "values": {"formation_energy_eV_per_atom": -1.665, "energy_above_hull_meV_per_atom": 32, "cohesive_energy_eV_per_atom": 2.99, "band_gap_eV": 4.71, "gap_is_direct": true, "least_direct_gap_eV": 4.71, "density_g_per_cm3": 3.28, "volume_Å3_per_atom": 30.55, "magnetic_order": "none", "dimensions_of_bonding": 3, "is_polar": false, "nearest_neighbours_Å": {"Zn–Cl": 2.19, "Zn–Br": 2.35, "Rb–Cl": 3.29}, "neighbours": {"Rb": "4 Cl (2 at 3.29, 1 at 3.36 and 1 at 3.44 Å) and 4 Br (2 at 3.49, 1 at 3.67 and 1 at 3.87 Å)", "Zn": "4 Cl (1 at 2.19, 1 at 2.24 and 2 at 2.87 Å) and 1 Br at 2.35 Å", "Br": "1 Zn at 2.35 Å and 4 Rb (2 at 3.49, 1 at 3.67 and 1 at 3.87 Å)", "Cl1": "3 Zn (1 at 2.24 and 2 at 2.87 Å) and 1 Rb at 3.36 Å", "Cl2": "1 Zn at 2.19 Å and 3 Rb (2 at 3.29 and 1 at 3.44 Å)"}, "shortest_distances_of_other_pairs_Å": {"Zn–Zn": 3.7}, "lowest_mixture_of_other_formulas": [{"formula": "Rb2ZnCl4", "space_group": "Pnma", "share_of_atoms": 0.7, "formation_energy_eV_per_atom": -1.991, "structure_is_from": "the Materials Project"}, {"formula": "ZnBr2", "space_group": "I4_1/acd", "share_of_atoms": 0.3, "formation_energy_eV_per_atom": -1.011, "structure_is_from": "the Materials Project"}], "energy_above_that_mixture_meV_per_atom": 32}, "notes_on_the_results": {"notes": ["DFT reaches this structure both by itself and after a learned potential has taken the relaxation's first steps. No distortion of lower symmetry was looked for, except any that an order of spins or orbitals brings, so the crystal may be unstable against one.", "Through its 1 Br and 4 Cl, Zn shares edges with 2 Zn, and corners with 2 Zn (Zn–Cl–Zn 175°). That count leaves out Rb.", "No moments survive from a start with parallel spins.", "The band gap is direct, at Γ."], "on_the_method": {"known_error": "On compounds with a large volume per atom in our tests, it missed measured formation enthalpies by 0.06 eV per atom and volumes by 1.7% on average. Its competing phases and elements may have used any of our builds. Put on one zero, their energies agreed within 0.13 meV per atom in nine of ten, but about one magnetic run in fifty ended in another state."}}, "run_times": {"relaxation_and_ground_state": ["The learned potential PET-MAD, first guess at the structure, which DFT may not use (10 atoms): 12 s on 4 vCPUs (AMD EPYC).", "r²SCAN+rVV10 single point, 3 runs (10 atoms): from 22 s (36 k-points, spin-polarised) to 27 s (120 k-points) on 4 vCPUs (Intel Xeon), summing to 71 s.", "r²SCAN+rVV10 relaxation, 2 runs (10 atoms): 6 s (24 k-points, 6 steps) and 12 s (36 k-points, 7 steps) on 16 vCPUs.", "r²SCAN+rVV10 relaxation (10 atoms, 24 k-points, 2 steps): 10 s on 4 vCPUs (Intel Xeon).", "r²SCAN+rVV10 single point with band energies (10 atoms, 36 k-points, bands at 96 k-points): 10 s on 16 vCPUs (Intel Xeon).", "r²SCAN+rVV10 single point with band energies (10 atoms, 36 k-points, bands at 5 k-points): 10 s on 4 vCPUs (Intel Xeon).", "Together these used 14 vCPU-minutes."]}}